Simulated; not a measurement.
{"formula": "PdSe2", "space_group": "P-3m1", "property": "plasma frequency and Fermi velocity", "method": {"name": "r²SCAN+rVV10", "program": "The DFT code and BoltzTraP2 26.3.1", "known_error": "In our tests on 28 metals, its plasma frequencies missed the measured ones by 13% in the median and were mostly too high, most of all in the magnets Fe and FeSn, at 1.7 and 2.6 times the measured."}, "notes": ["BoltzTraP2 interpolated the bands from 885 irreducible k-points. The sums over the Fermi surface are at 300 K, without spin–orbit coupling. The plasma frequency is Drude's, unscreened. All electrons are taken to have one mean free path λ, which isn't calculated. Correlations that make electrons heavier are left out."], "values": {"plasma_frequency_eV": 4.46, "rms_fermi_velocity_1e5_m_per_s": 6.19, "resistivity_times_mean_free_path_1e-16_ohm_m2": 16.0, "lowest_plasma_frequency_eV": 4.18, "highest_plasma_frequency_eV": 4.59, "resistivity_times_mean_free_path_along_best_axis_1e-16_ohm_m2": 15.3, "resistivity_times_mean_free_path_along_worst_axis_1e-16_ohm_m2": 17.5}, "structure": {"cell": {"a": 3.75, "c": 4.896}, "sites": [["Pd", "1a", 0, 0, 0], ["Se", "2d", "1/3", "2/3", 0.2646]], "relaxed_in": "r²SCAN+rVV10", "starting_structure": "a calculated one from the Alexandria database"}, "ground_state": {"method": "r²SCAN+rVV10", "program": "dft", "energy_above_hull_meV_per_atom": 0, "magnetic_order": "none"}, "notes_on_the_results": {"notes": ["The plasma frequency is 4.59 eV in the ab plane and 4.18 along c, with a root mean square of 4.46. On their own k-mesh, these sums have 0.39 states per eV and atom at the Fermi level.", "The resistivity times λ is 15.3 × 10⁻¹⁶ Ω m² in the ab plane and 17.5 along c, with a harmonic mean of 16.0."]}, "run_times": {"this_property": ["r²SCAN+rVV10 single point with band energies, 4 runs (3 atoms, 864 k-points): from 10 s (bands at 131 k-points) to 13 s (bands at 320 k-points) on 4 vCPUs (AMD EPYC), summing to 48 s.", "r²SCAN+rVV10 single point with band energies (3 atoms, 864 k-points, bands at 885 k-points): 7 s on 16 vCPUs (AMD EPYC).", "BoltzTraP2, band interpolation and Boltzmann transport, 3 runs (3 atoms, 3 bands): from 6 s (131 irreducible k-points) to 9 s (885 irreducible k-points) on 4 vCPUs (AMD EPYC), summing to 22 s.", "Together these used 6.5 vCPU-minutes."]}}